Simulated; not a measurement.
{"formula": "K2ZrSi3O9", "space_group": "P6_3/m", "property": "point defect", "of": {"defect": "N on O's site", "site": ["O", "6h", 0.4841, 0.3949, 0.25]}, "method": {"name": "DD-RSH-CAM supercell at one k-point, with the atoms held where r²SCAN left them after a search in PBEsol, and corrected for its size", "program": "VASP 6.6.1, with our DFT code for the band gap and the permittivities, and pydefect 0.10.1 for the correction", "known_error": "Four deep acceptors' levels were 0.4 to 1.2 eV deeper than measured."}, "notes": ["VASP then ran DD-RSH-CAM on three of the defect's structures and on the perfect cell, with the atoms held. Those are the states that were stable in r²SCAN or might become so, and the hybrid hasn't tested any other charge. The valence-band top is the perfect cell's highest level, moved by r²SCAN's step from its k-point to the true top, and the gap of 9.1 eV is DD-RSH-CAM's by our DFT code. DD-RSH-CAM's share of exact exchange falls from 100% at short range to 37% at long range, which is the inverse of the crystal's electronic permittivity, and is half way between at 0.3 Å. Where a band edge is made of d levels whose shell isn't full, DD-RSH-CAM's gap can be far too wide: by 1 to 3 eV in the monoxides from MnO to NiO (Liu et al., 2020, J. Phys.: Condens. Matter 32, 015502). In our tests it is 0.7 eV too wide in TiO₂, whose shell is empty, and in LiCoO₂, whose cobalt has no moment, it is 6.5 eV where HSE06 gives 4.2.", "Only the nearest neighbours are listed, so longer bonds may be left out.", "The remaining notes are on the crystal's structure and ground state.", "The gap in r²SCAN is typically 20 to 30% too narrow, by our tests."], "caution": "Some of these results are doubtful; see the notes after them.", "values": {"host_band_gap_eV": 9.13, "stable_charges": null, "transition_levels": [{"charges": "+1/0", "above_valence_band_eV": null, "below_conduction_band_eV": null}, {"charges": "0/-1", "above_valence_band_eV": 4.66, "below_conduction_band_eV": 4.46}]}, "structure": {"cell": {"a": 6.927, "c": 10.242}, "sites": [["K", "4f", "1/3", "2/3", 0.0547], ["Zr", "2b", 0, 0, 0], ["Si", "6h", 0.3859, 0.1241, 0.25], ["O", "6h", 0.4841, 0.3949, 0.25], ["O", "12i", 0.0161, 0.7611, 0.6167]], "relaxed_in": "r²SCAN", "starting_structure": "a measured one from the Crystallography Open Database"}, "ground_state": {"method": "r²SCAN", "program": "our DFT code", "energy_above_hull_meV_per_atom": 0, "magnetic_order": "none"}, "notes_on_the_results": {"notes": ["Charges from +1 to −1 were calculated, in a supercell of 90 atoms whose images lie 10.2 Å apart. There, at one mean-value k-point, away from Γ, VASP relaxed ten defect structures with PBEsol, and then, with r²SCAN, the best at each charge that the defect held. A relaxation stops, often at its first step in the second functional, once it is predicted to gain under 4 meV more in the first or 8 meV in the second, and that gain is counted. One that runs out of steps may have up to 50 meV left. The size correction (after Kumagai and Oba) uses a static permittivity of 8.8 to 9.4 by axis. Of two sites it is on the one that is lowest at a charge of −1, by 0.58 eV in PBEsol. Its other charges were started only there, and on another site its levels may differ.", "The study in r²SCAN has these doubts. At a charge of +1, but for the move of the valence-band top to HSE06's, holes are bound hardly more deeply than in the perfect crystal, if at all, and may lie on the host. So that charge isn't counted. Whether a charge more positive than 0 is stable isn't known, since that turns on an energy that this method can't give. The hybrid ran only on its structures, so a level beside a charge of +1 isn't settled here either.", "As the Fermi level rises through the gap, the defect's charge seems to go from +1 to 0, then −1. (+1/0) isn't settled, and came out 0.90 eV above the valence-band top and 8.22 eV below the conduction-band bottom. (0/−1) lies 4.66 eV above the valence-band top and 4.46 eV below the conduction-band bottom.", "Counting from the valence-band top, the study from r²SCAN's energies, in HSE06's gap of 6.7 eV, has (+1/0) at 0.45 eV; (0/−1) at 2.75 eV. That puts (+1/0) 6.23 eV and (0/−1) 3.93 eV below HSE06's conduction-band bottom. Not all of that study's levels are settled.", "At a charge of −1, it has 2 Si at 1.65 Å, where O had 2 Si at 1.65 Å. At a charge of 0, with one unpaired electron and 80% of the atoms' spin on one N, it has 2 Si at 1.73 Å, where O had 2 Si at 1.65 Å. At a charge of +1, it has 2 Si at 1.73 Å, where O had 2 Si at 1.65 Å.", "At a charge of +1, DD-RSH-CAM leaves a force of 3.1 eV/Å, net of any in the perfect cell, on an atom, so that state might gain up to some tenths of an eV by relaxing."]}, "run_times": {"this_property": ["Our DFT code, r²SCAN DFPT permittivity and Born charges with their ground state (30 atoms, 48 k-points, further k-points of its own for the field's response): 18 s on 16 vCPUs (AMD EPYC).", "Our DFT code, RPA@r²SCAN dielectric matrix at one q-point with its ground state (30 atoms, 4 k-points, 1,775 empty bands, 150 eV screening cutoff): 75 s on 16 vCPUs (Intel Xeon).", "Our DFT code, DD-RSH-CAM single point (30 atoms, 18 k-points): 1.8 min on 16 vCPUs (Intel Xeon).", "Our DFT code, DD-RSH-CAM's screened stand-in single point with band energies (30 atoms, 18 k-points, bands at 1 k-point): 1.7 min on 16 vCPUs (Intel Xeon).", "Our DFT code, r²SCAN single point (30 atoms, 48 k-points): 14 s on 4 vCPUs (Intel Xeon 6975P-C).", "Our DFT code, HSE06 single point with band energies (30 atoms, 18 k-points, bands at 1 k-point): 97 s on 16 vCPUs (Intel Xeon).", "Our DFT code, r²SCAN single point with band energies (30 atoms, 75 k-points, bands at 4 k-points): 9 s on 16 vCPUs (Intel Xeon).", "Our DFT code, r²SCAN DFPT Γ-point phonons, permittivity and Born charges with their ground state (30 atoms, 48 k-points, further k-points of its own for the field's response): 2.6 min on 16 vCPUs (Intel Xeon).", "pydefect, finite-size charge corrections, 11 runs: 2 to 3 s each on 4 vCPUs, summing to 24 s.", "Its runs, timed or not, include those on the perfect crystal, and the semilocal search for the defect's structures."]}}